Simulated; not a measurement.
{"formula": "Y2FePdC", "space_group": "P4/mmm", "property": "optical response and colour of a metal", "method": {"name": "r²SCAN", "program": "dft", "known_error": "In our tests on 21 metals, its reflectance near 633 nm missed the measured one by 4 percentage points in the median, but by 19 to 28 in copper, TiN and AuAl₂, and in an earlier test by 38 in VN."}, "notes": ["The spectrum is that of independent particles, without local fields or spin–orbit coupling. The free electrons' damping isn't calculated, but taken as 0.1 eV. The transitions between bands are smeared by 0.1 eV, and their lifetimes, which would smooth peaks and dips, are left out.", "A reflectance is a flat surface's at normal incidence, and the colour is that of its mirror reflection in daylight. They and ε are means over polarisations. The film is free-standing and has that mean ε, and the sunlight is AM1.5G. The sphere is far smaller than the wavelength, and a value for a range is a mean over photon energy.", "These are the figures of the magnetic order that is given, and can change much with that order. The plasma energy and colour can be far off if the moments are false.", "The lowest plasmon is taken as the first energy at which ε₁ rises through zero with an ε₂ under 2, or under 5 if that zero is sharp. The strongest peak of energy loss can lie far higher.", "The remaining notes are on the crystal's structure and ground state.", "r²SCAN puts the magnetic metals Cr, Fe and Co too low in energy beside many of their compounds, so one that has been made can seem unstable, most of all where that element is among its competing phases.", "r²SCAN can give a metal moments that are too large, or that the real one lacks, and can choose the wrong order."], "values": {"unscreened_plasma_energy_of_free_electrons_eV": 3.4, "least_unscreened_plasma_energy_over_polarisations_eV": 3.11, "polarisation_of_plasmon_and_onset": "along c", "lowest_plasmon_eV": 7.33, "interband_onset_eV": null, "reflectance_percent": {"450 nm": 41, "550 nm": 49, "633 nm": 49, "650 nm": 49}, "permittivity_at_633_nm": {"ε1": 1.4, "ε2": 17}, "interband_ε2": {"0.5 eV": 30, "0.75 eV": 26, "1 eV": 22, "1.25 eV": 18, "1.5 eV": 17, "2 eV": 16, "3 eV": 10, "5 eV": 6.3}, "colour_CIELAB": {"L*": 75, "a*": -2, "b*": 7, "C*": 7}, "sunlight_absorbed_by_an_opaque_piece_percent": 49, "daylight_through_a_10_nm_film_percent": 31, "width_of_hyperbolic_range_eV": 0.0, "absorption_of_a_small_sphere_in_water_um2_per_um3": {"400 to 700 nm": 19, "700 to 1350 nm": 7.1}, "mean_interband_ε2_from_800_to_2500_nm": 22}, "structure": {"cell": {"a": 4.959, "c": 3.69}, "sites": [["Y", "2e", 0, 0.5, 0.5], ["Fe", "1a", 0, 0, 0], ["Pd", "1c", 0.5, 0.5, 0], ["C", "1b", 0, 0, 0.5]], "relaxed_in": "r²SCAN", "starting_structure": "a calculated one from the Alexandria database"}, "ground_state": {"method": "r²SCAN", "program": "dft", "energy_above_hull_meV_per_atom": 40, "magnetic_order": "antiferromagnetic"}, "notes_on_the_results": {"notes": ["The free electrons' plasma energy is 3.40 eV (3.1 across c and 3.9 along c). The plasmon is given for light polarised along c, where the crystal conducts best. That polarisation's ε₁ first rises through zero at 0.95 eV, but with an ε₂ of 16 that is too damped to count as a plasmon. The lowest zero that is sharp, or has little loss, is the plasmon at 7.33 eV. By axis, the lowest plasmons are: none under 8 eV (a zero at 1.79 eV is too damped) across c and 7.33 eV (a zero at 0.95 eV is too damped) along c.", "For light polarised along c, the ε₂ of the transitions between bands is already over 1 at 0.3 eV, the lowest energy that is looked at, so no onset is given. A clear window, in which it stays under 1 just above the plasmon, is looked for only where the plasmon lies under 5 eV.", "At 633 nm, by axis, ε is −0.14 + 13i across c and 4.4 + 23i along c. Depending on the polarisation, it reflects 47% across c and 53% along c, a contrast of 6 points.", "The absorption of a small sphere of it in water has no strong, clear peak between 0.5 and 5 eV, but rises to 62 μm² per μm³ by 5 eV. The sphere's plasmon needs ε₁ near −3.5 and a small ε₂.", "From 4.33 eV to 6.18 eV, ε₁ is negative for one polarisation and positive for another, and that is the widest of several such stretches. But to count as hyperbolic it has to be larger in size than ε₂ in both, and no such range is 0.05 eV wide. Within that stretch it comes nearest at 5.44 eV, where ε is 0.95 + 5.6i across c and −1.0 + 6.1i along c."]}, "run_times": {"this_property": ["r²SCAN single point with independent-particle optics (10 atoms, 490 k-points, 245-point k-mesh for the optics, 155 bands, k·p interpolation between the k-points, spin-polarised): 69 s on 16 vCPUs (AMD EPYC)."]}}